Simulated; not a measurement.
{"material": "amorphous SiO₂/largely crystalline HfO₂ with an oxide layer of 75% Sn and 25% Nb", "family": "dipole layers between amorphous silica and largely crystalline hafnia", "design": {"dopant": "Sn", "codopant": "Nb", "share": 25}, "added_cations_1e14_per_cm2": {"Nb": 1.81, "Sn": 5.44}, "method": "Learned potentials made this structure. NEP89 quenched the two films, and PET-MAD relaxed them, and then, with every mass set to 25 u, melted the middle of the stack at 5000 K, held it at 3200 K for 4.5 ps, cooled it to 1400 K in 9 ps and then to 100 K, and relaxed it. r²SCAN at 500 eV (PAW, Γ point, dipole correction) then relaxed it for up to 12 steps, towards 0.12 eV/Å. Atoms tagged 0 stayed where the potentials put them, and those tagged 2 moved as one body. The undoped stacks' and crystalline oxides' values were calculated beforehand in the DFT code, with the same PAW files. A threshold shift is the vacuum step of a blank, which is the same stack with a layer of HfO₂, less this stack's.", "check_against_measurements": "This method missed its check: for six elements, differences between mean shifts were 0.32 V off, where 0.25 was allowed and predicting no change gives 0.44. That supports a large change's direction, and not its size. The other quantities are unchecked. No measured shift was compared for Nb. No measured shift was compared for Sn.", "limits": "There is no silicon channel, gate metal or fixed charge, and the layer was put at the interface by hand. The potentials have no explicit long-range electrostatics. PET-MAD's energies favour large dipoles more than r²SCAN's do, so it probably exaggerates differences between layers. The slab's free faces can set its gap. The melt's height is fixed by an assumed volume for each oxide, which the added thickness mostly repeats.", "note": "This is one small glass. Its step scatters from glass to glass by 0.6 to 1.2 V, depending on the layer, so only the mean of many is a prediction. A state's shares are as the DFT code divides it among the atoms, and another division would give other shares.", "zero_of_the_shifts": "The blank only adds HfO₂ to HfO₂, which should shift nothing, yet its vacuum step lies 0.26 ± 0.05 V from that of the stack with no layer, for an unknown cause. So the zero of these shifts is unsure by about that much, and those from the blank were mostly more negative than the measured ones. This layer's mean shift is negative from the blank and positive from the stack with no layer, so the calculation doesn't show which way it moves a threshold.", "threshold_shift_of_all_cells_V": {"mean": -0.129, "standard_error": 0.076, "cells": 112, "mean_from_the_stack_with_no_layer": 0.129}, "left_out_of_the_mean_because": "the gap was under 0.2 eV", "r2SCAN": {"vacuum_step_hafnia_less_silica_eV": -2.896, "slab_gap_eV": 0.025, "highest_filled_state_shares": {"O": 0.98, "Si": 0.02, "Hf": 0.0, "Sn": 0.0, "Nb": 0.0}, "lowest_empty_state_shares": {"O": 0.51, "Si": 0.02, "Hf": 0.07, "Sn": 0.26, "Nb": 0.14}, "threshold_shift_V": 1.403, "largest_force_left_eV_per_angstrom": 0.117, "dopants": {"Nb": {"effective_coordination_number": 4.25, "oxygen_bond_angstrom": 1.906, "share_of_its_oxygens_on_Si": 0.2, "share_of_its_oxygens_on_Hf": 0.7}, "Sn": {"effective_coordination_number": 4.8, "oxygen_bond_angstrom": 2.048, "share_of_its_oxygens_on_Si": 0.21, "share_of_its_oxygens_on_Hf": 0.75}}, "Si_O_Si_bridges": 44, "oxygens_on_one_Si": 9, "O_O_bonds": 1}, "structure_from_the_learned_potentials": {"cell_angstrom": [10.5, 10.5, 29.0], "elements": "O Si Si O O Si Si O O Si O O Si O O O O O Si O O O O O O O O O Si O O Si O O O Si Si O O O Si O O O Si O O Si O O Si Si Si O Si O O O O Si O O Si Si Si O Si Si O O O O Hf Hf O Hf Hf O O O Hf Hf O O O O O O O O O O Hf O O O Hf Hf Hf O O O O O O Hf O Hf O O O O O O O O O Hf Hf Hf O O O Hf O O O Hf O O Hf Hf Hf O O Hf O O Hf O O Hf O Hf Sn O O O O O O O Nb O O Sn O O Sn O O Sn Nb O O O O Sn Sn", "tags": "1000101111101001001100001010101011101111000010000101110001101010001001101211121122121222121222211212211122211212112222212111111212112122221111221111111111111111111111111", "positions_angstrom": [[10.266, 0.139, 9.738], [2.773, 7.508, 5.955], [5.548, 6.995, 6.759], [3.584, 1.217, 7.7], [2.609, 1.838, 10.193], [3.217, 6.475, 8.465], [10.32, 4.01, 9.882], [3.564, 10.332, 12.625], [4.233, 10.366, 10.002], [4.599, 9.827, 11.499], [10.226, 2.639, 8.903], [2.497, 7.604, 7.554], [2.708, 2.73, 14.259], [8.548, 8.969, 5.797], [0.393, 4.509, 6.533], [0.476, 9.604, 12.083], [6.854, 7.806, 7.271], [10.115, 5.268, 8.896], [3.853, 1.301, 9.31], [4.607, 8.212, 11.481], [9.142, 8.653, 8.367], [6.147, 5.694, 5.997], [2.276, 0.732, 5.567], [8.913, 0.657, 7.334], [1.211, 4.003, 10.701], [10.33, 0.14, 5.19], [8.997, 9.813, 14.352], [8.212, 4.478, 7.241], [10.273, 0.352, 11.329], [4.796, 1.503, 5.417], [9.137, 3.892, 10.945], [2.027, 4.667, 6.487], [3.195, 6.477, 10.095], [8.764, 0.366, 11.906], [7.656, 2.65, 9.008], [0.05, 9.358, 8.787], [6.177, 3.344, 9.241], [0.527, 1.708, 11.752], [6.134, 10.332, 11.925], [2.046, 7.592, 12.088], [6.69, 4.342, 6.698], [7.545, 0.778, 5.073], [4.416, 7.71, 5.802], [2.776, 3.269, 6.077], [7.326, 0.75, 11.284], [5.593, 3.934, 7.84], [2.401, 5.958, 5.519], [9.656, 5.201, 7.349], [9.346, 6.672, 6.738], [7.129, 2.297, 11.741], [8.824, 0.057, 5.802], [1.814, 2.627, 11.338], [0.658, 8.097, 11.454], [0.756, 8.294, 9.829], [1.202, 10.078, 5.895], [2.55, 5.073, 7.975], [4.798, 6.534, 8.119], [9.964, 7.117, 11.946], [5.072, 2.287, 9.723], [6.364, 1.635, 5.83], [6.535, 4.414, 10.417], [6.475, 1.238, 7.413], [7.62, 3.846, 11.518], [3.366, 1.736, 6.184], [7.773, 1.135, 8.396], [0.888, 9.844, 7.485], [3.488, 7.029, 11.601], [8.456, 7.984, 7.063], [6.737, 3.186, 5.585], [3.977, 6.026, 12.794], [7.43, 0.274, 9.722], [1.851, 8.677, 5.301], [4.556, 3.359, 19.733], [4.571, 2.181, 23.501], [9.717, 7.32, 19.865], [7.91, 3.534, 19.754], [0.972, 8.316, 19.816], [2.82, 1.033, 23.925], [3.015, 10.309, 16.609], [4.106, 2.332, 17.777], [2.818, 10.098, 22.397], [6.323, 10.097, 22.396], [4.728, 10.263, 18.568], [4.571, 3.434, 21.919], [1.071, 9.394, 15.188], [6.323, 8.724, 23.866], [9.821, 8.723, 23.877], [8.082, 8.686, 21.914], [7.476, 4.375, 17.938], [2.818, 6.285, 23.926], [6.401, 9.73, 20.307], [4.571, 0.709, 22.11], [9.818, 4.843, 22.402], [8.07, 5.962, 22.106], [6.322, 1.032, 23.924], [2.806, 9.845, 20.16], [8.084, 8.369, 19.869], [4.57, 7.432, 23.498], [2.776, 6.018, 18.574], [1.062, 8.686, 21.914], [8.073, 3.436, 21.917], [3.491, 8.212, 14.968], [6.44, 7.378, 19.104], [2.974, 2.132, 19.997], [1.07, 0.713, 22.108], [2.817, 4.845, 22.404], [4.569, 5.959, 22.111], [1.193, 3.378, 19.77], [6.278, 4.66, 20.288], [6.322, 3.474, 23.872], [0.901, 1.693, 18.726], [8.073, 0.712, 22.106], [9.866, 9.885, 20.269], [9.824, 4.147, 20.168], [1.069, 3.434, 21.922], [2.816, 8.725, 23.866], [6.32, 6.284, 23.924], [8.073, 2.179, 23.499], [6.32, 4.846, 22.401], [8.274, 2.634, 16.365], [4.572, 8.684, 21.914], [4.513, 4.898, 18.272], [2.764, 7.291, 20.16], [6.146, 5.852, 17.783], [1.477, 3.572, 15.059], [1.482, 4.475, 18.042], [8.48, 1.87, 18.627], [8.072, 7.432, 23.497], [5.574, 6.244, 15.971], [9.816, 3.472, 23.875], [2.156, 8.391, 16.628], [2.836, 0.671, 18.498], [1.067, 7.433, 23.498], [2.813, 4.658, 20.237], [9.817, 6.28, 23.926], [9.821, 10.094, 22.399], [9.82, 1.028, 23.927], [1.068, 5.96, 22.11], [4.481, 8.61, 19.726], [1.095, 9.664, 18.2], [3.852, 7.72, 17.942], [8.952, 6.242, 13.397], [2.82, 3.474, 23.877], [1.07, 2.179, 23.504], [2.945, 10.19, 14.495], [3.873, 3.96, 14.9], [9.741, 0.851, 16.59], [6.732, 3.49, 15.474], [6.597, 1.304, 16.777], [1.18, 7.188, 18.037], [6.217, 2.159, 19.775], [7.754, 4.784, 12.813], [10.224, 0.566, 14.798], [8.149, 9.699, 18.299], [9.186, 2.114, 14.582], [6.586, 0.544, 18.644], [1.594, 1.274, 14.282], [3.92, 1.589, 14.737], [3.987, 6.128, 14.781], [2.415, 6.154, 16.144], [0.874, 2.482, 8.19], [7.001, 9.267, 14.435], [0.729, 4.833, 16.138], [10.247, 5.896, 14.926], [9.772, 3.913, 16.765], [2.673, 3.011, 12.656], [7.634, 7.445, 13.993], [5.077, 2.618, 16.039], [9.904, 0.372, 18.508]]}, "structure_after_r2SCAN": {"cell_angstrom": [10.5, 10.5, 29.0], "elements": "O Si Si O O Si Si O O Si O O Si O O O O O Si O O O O O O O O O Si O O Si O O O Si Si O O O Si O O O Si O O Si O O Si Si Si O Si O O O O Si O O Si Si Si O Si Si O O O O Hf Hf O Hf Hf O O O Hf Hf O O O O O O O O O O Hf O O O Hf Hf Hf O O O O O O Hf O Hf O O O O O O O O O Hf Hf Hf O O O Hf O O O Hf O O Hf Hf Hf O O Hf O O Hf O O Hf O Hf Sn O O O O O O O Nb O O Sn O O Sn O O Sn Nb O O O O Sn Sn", "tags": "1000101111101001001100001010101011101111000010000101110001101010001001101211121122121222121222211212211122211212112222212111111212112122221111221111111111111111111111111", "positions_angstrom": [[10.245, 0.139, 9.714], [2.773, 7.508, 5.955], [5.548, 6.995, 6.759], [3.584, 1.217, 7.7], [2.587, 1.682, 10.194], [3.217, 6.475, 8.465], [10.305, 3.942, 9.795], [3.536, 10.324, 12.486], [4.329, 10.329, 9.916], [4.618, 9.799, 11.419], [10.125, 2.601, 8.871], [2.497, 7.604, 7.554], [2.557, 2.666, 14.12], [8.548, 8.969, 5.797], [0.393, 4.509, 6.533], [0.466, 9.658, 12.112], [6.854, 7.806, 7.271], [10.115, 5.268, 8.896], [3.854, 1.276, 9.291], [4.624, 8.185, 11.469], [9.142, 8.653, 8.367], [6.147, 5.694, 5.997], [2.276, 0.732, 5.567], [8.913, 0.657, 7.334], [1.21, 3.975, 10.611], [10.33, 0.14, 5.19], [8.691, 9.613, 14.288], [8.212, 4.478, 7.241], [10.273, 0.382, 11.276], [4.796, 1.503, 5.417], [9.142, 3.907, 10.918], [2.027, 4.667, 6.487], [3.148, 6.505, 10.077], [8.782, 0.338, 11.914], [7.61, 2.632, 9.033], [0.05, 9.358, 8.787], [6.143, 3.339, 9.245], [0.481, 1.741, 11.702], [6.153, 10.28, 11.924], [2.053, 7.641, 12.096], [6.69, 4.342, 6.698], [7.545, 0.778, 5.073], [4.416, 7.71, 5.802], [2.776, 3.269, 6.077], [7.339, 0.725, 11.277], [5.593, 3.934, 7.84], [2.401, 5.958, 5.519], [9.656, 5.201, 7.349], [9.346, 6.672, 6.738], [7.137, 2.26, 11.736], [8.824, 0.057, 5.802], [1.793, 2.601, 11.227], [0.657, 8.132, 11.466], [0.773, 8.331, 9.852], [1.202, 10.078, 5.895], [2.55, 5.073, 7.975], [4.798, 6.534, 8.119], [9.947, 7.182, 11.952], [5.018, 2.308, 9.739], [6.364, 1.635, 5.83], [6.515, 4.396, 10.428], [6.475, 1.238, 7.413], [7.634, 3.808, 11.479], [3.366, 1.736, 6.184], [7.773, 1.135, 8.396], [0.888, 9.844, 7.485], [3.469, 7.034, 11.564], [8.456, 7.984, 7.063], [6.737, 3.186, 5.585], [3.943, 5.948, 12.672], [7.447, 0.254, 9.722], [1.851, 8.677, 5.301], [4.382, 3.223, 19.448], [4.406, 2.038, 23.221], [9.546, 7.188, 19.612], [7.76, 3.394, 19.466], [0.805, 8.178, 19.54], [2.655, 0.89, 23.645], [2.841, 10.187, 16.401], [3.965, 2.209, 17.57], [2.652, 9.956, 22.117], [6.158, 9.954, 22.116], [4.58, 10.146, 18.332], [4.405, 3.291, 21.639], [0.879, 9.297, 14.947], [6.158, 8.581, 23.586], [9.656, 8.58, 23.597], [7.916, 8.543, 21.634], [7.356, 4.264, 17.696], [2.653, 6.142, 23.646], [6.274, 9.638, 20.04], [4.406, 0.567, 21.83], [9.653, 4.7, 22.122], [7.905, 5.819, 21.826], [6.156, 0.889, 23.644], [2.634, 9.716, 19.894], [7.93, 8.255, 19.588], [4.405, 7.289, 23.218], [2.612, 5.892, 18.299], [0.897, 8.543, 21.634], [7.908, 3.293, 21.637], [3.339, 8.135, 14.774], [6.248, 7.274, 18.903], [2.793, 2.013, 19.761], [0.904, 0.57, 21.828], [2.652, 4.702, 22.124], [4.404, 5.816, 21.831], [1.024, 3.246, 19.485], [6.115, 4.532, 20.008], [6.157, 3.331, 23.592], [0.73, 1.552, 18.471], [7.907, 0.57, 21.825], [9.686, 9.756, 19.985], [9.664, 4.018, 19.913], [0.904, 3.292, 21.642], [2.651, 8.582, 23.585], [6.155, 6.141, 23.644], [7.907, 2.037, 23.219], [6.155, 4.703, 22.121], [8.18, 2.478, 16.025], [4.406, 8.541, 21.634], [4.358, 4.779, 18.007], [2.601, 7.16, 19.901], [6.022, 5.72, 17.606], [1.294, 3.636, 14.732], [1.306, 4.354, 17.787], [8.328, 1.701, 18.409], [7.907, 7.289, 23.217], [5.5, 6.166, 15.805], [9.651, 3.329, 23.595], [1.97, 8.272, 16.361], [2.68, 0.554, 18.259], [0.902, 7.29, 23.218], [2.645, 4.529, 19.966], [9.652, 6.137, 23.646], [9.655, 9.951, 22.119], [9.655, 0.886, 23.646], [0.903, 5.817, 21.83], [4.328, 8.474, 19.439], [0.919, 9.524, 17.943], [3.679, 7.616, 17.693], [8.795, 6.291, 13.28], [2.655, 3.332, 23.597], [0.904, 2.036, 23.224], [2.81, 10.152, 14.308], [3.72, 3.881, 14.831], [9.596, 0.723, 16.295], [6.616, 3.359, 15.212], [6.46, 1.181, 16.526], [0.996, 7.051, 17.791], [6.057, 2.038, 19.504], [7.741, 4.717, 12.801], [10.016, 0.333, 14.469], [7.992, 9.544, 17.996], [9.05, 1.944, 14.288], [6.445, 0.423, 18.371], [1.469, 1.235, 14.198], [3.791, 1.516, 14.588], [3.888, 6.022, 14.638], [2.267, 6.056, 15.948], [0.902, 2.462, 8.229], [6.662, 9.159, 14.273], [0.53, 4.791, 15.917], [9.982, 5.979, 14.901], [9.633, 3.746, 16.509], [2.666, 2.956, 12.537], [7.308, 7.396, 13.66], [4.965, 2.529, 15.833], [9.744, 0.227, 18.194]]}, "run_times": ["melt and quench of 2 cells with the learned potential PET-MAD, 64 runs (169 atoms): 3,264 to 5,570 s each on 4 vCPUs (AMD EPYC, Intel Xeon).", "r²SCAN relaxation, 126 runs (169 atoms): 157 to 1,310 s each on 16 vCPUs (AMD EPYC, Intel Xeon).", "HSE06 single point, 3 runs (169 atoms): 434 to 859 s each on 16 vCPUs (AMD EPYC, Intel Xeon)."]}